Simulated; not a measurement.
{"film": "amorphous In–Zn oxide (In:Zn = 1:1)", "defect": "one H in an oxygen vacancy", "method": "Plane-wave PAW DFT in VASP 6.6.1, with the potentials In_d, Ga_d_GW, Zn, O and H, at 450 eV, in a periodic amorphous cell of about 72 metal atoms, made self-consistent at the one k-point (¼, ¼, ¼). Each run begins with a rough one in PBEsol, which in a charged cell gives a BRMIX warning, as it starts from neutral atoms. Every run is a single point at a structure that r²SCAN relaxed in our DFT code, in a cell that a learned potential had quenched. A defect's structure is a minimum from a search about one site. It needn't be the lowest there, nor its charge the stable one. The cell has one defect for about 100 O, and a uniform background cancels any charge. Its O are matched to the perfect film's by the least movement, which also names any vacant site, and a distance from the defect is from the nearest of that site and its H. r²SCAN and LAK are meta-GGAs, and HSE06 is a screened hybrid. A quadrupole coupling, as NMR sees it, is C_Q = eQV_zz/h, where V_zz is the largest principal value in size of the electric field gradient at the nucleus, with the atoms at rest and no spin. η is that tensor's asymmetry, from 0 to 1, and near 1 the sign of C_Q means little. Q is 2.85783 for ²H, −25.58 for ¹⁷O, 772 for ¹¹⁵In, 107 for ⁷¹Ga and 122 for ⁶⁷Zn, in mb (Pyykkö, Mol. Phys. 116, 1328, 2018), the last good to 8%. The cores are frozen, so their polarisation is left out. The atoms described are any H, any hydroxyl's O, the nearest metal to any H on metal and, where electrons are trapped, the nearby metal or pair of metals whose spheres gain most s electrons in r²SCAN. Beside an H, those must also match the metals that hold the electrons in our DFT code. If that leaves no O or no metal, the most changed one is added, which is that within 4 Å whose 1s level the defect moves most, up or down. In, Ga and Zn count as bonded to O within 2.65, 2.35 and 2.5 Å, and to H within 2.45, 2.2 and 2.25, and H to O within 1.3.", "film's_making": "The film is modelled by 7 cubic, periodic and stoichiometric cells of 162 atoms, with no surface and no hydrogen of their own. A learned potential cooled each from a melt, at 10 K/ps from 1,900 to 700 K, at no pressure. 5 more of this film's cells were dropped for beginning to crystallise. r²SCAN relaxed the cells to zero pressure, though a cube keeps a shear stress of about 1 GPa, and aged them: it put a vacancy (neutral, and +2) or a proton at each O, or a hydride beside each metal atom, relaxed, undid that and relaxed again, and kept any form that was over 0.04 eV lower with no O–O or metal–metal bond. A wider search can still find lower ones. A sputtered or ALD film isn't made so, and its structure may differ.", "known_errors": "Against PySCF's r²SCAN with all electrons in 11 small molecules, the gradients at In, Ga and Zn were on average 10 to 12% too small with the usual potentials, and 2 to 4% with semicore ones, which free the next s and p shells. With either they were about 4% too small at O, and 3% too large at H. In four cells of amorphous InGaZnO₄, semicore potentials raised In's by 10%, Ga's by 9% and Zn's by 4%. No value here is corrected for that. In five defects' cells with the usual potentials, a cutoff of 600 eV or four k-points moved an element's in r²SCAN by under 1% on average. No larger cell was tried, and no second code has repeated a film.", "lab_check": "Against seven measured couplings of Zn, Ga and O in crystalline oxides and hydroxides, r²SCAN's median miss was 20%, which misses our bar of 15%, LAK's 20% and HSE06's 18%. r²SCAN's were 20 to 26% too small at three Ga, 43% at the one Zn, and up to 17% too large at three O. With semicore potentials, which we tried afterwards, its median miss was 18%. We found none at In or H, or in a film.", "series": "Quadrupole couplings: single H atoms in oxygen vacancies in amorphous In–Zn oxide (In:Zn = 1:1)", "cell": {"name": "cell 7, site 131", "atoms_with_no_defect": "In36 Zn36 O90", "side_Å": 12.81, "film's_density_g/cm³": 6.32}, "charge": "−1", "hydrogen_is": "H on metal", "metals_about_the_vacant_site_in_the_perfect_film": "In3Zn", "atoms_within_4_Å_of_the_defect_or_described_below,_by_their_numbers_in_this_cell,_xyz_in_Å": "the vacant site: 3.25 1.08 0.33; H 161: 0.00 0.00 0.00; Zn 57: 3.47 -0.51 0.38; In 28: -0.46 0.05 -1.76; In 24: 2.67 1.56 -1.37; In 34: 4.25 2.14 1.61; In 25: 0.01 -2.05 0.35; O 109: 1.27 1.87 0.35; In 5: 1.04 0.44 1.94; Zn 40: -0.61 2.34 0.05; O 113: -1.95 -1.46 -0.35; O 78: 3.01 0.68 2.78; O 117: -0.84 -1.01 2.20; O 135: 3.30 -0.64 -1.63; O 126: 1.85 -1.40 1.21; O 114: 0.56 -1.93 -1.73; O 145: -1.80 1.72 -1.37; O 121: -2.04 1.78 1.29; In 10: -2.74 -0.27 1.25; O 111: 5.26 3.46 0.12; O 134: 2.60 3.64 -1.41; O 86: 2.78 3.61 2.19; O 128: 4.85 -1.56 1.20; O 100: 1.12 1.06 -2.82; O 112: 5.94 0.75 2.17; O 159: 4.75 1.87 -2.51; In 3: 1.95 4.22 0.44; Zn 39: 4.65 -0.51 3.28; O 157: 0.16 1.77 3.31; O 75: -1.65 -0.57 -3.36; In 15: 4.98 -0.21 -2.81; O 122: 6.37 -0.69 -1.15; Zn 45: 2.39 -2.31 -2.21", "about_this_form": ["A wider search in r²SCAN has since found a lower form at this site and charge.", "In r²SCAN this form's highest filled level lies over the conduction edge or within 0.3 eV of it, so in a larger cell the band may take its electrons.", "Its H is bonded as at charge +1, and metals nearby trap the two further electrons. Except in Ga-rich films with no In, such forms nearly always lie over their site's form at +1 in HSE06, even with the Fermi level at the conduction edge."], "nuclei": [{"nucleus": "²H of atom 161", "is": "an H on metal", "neighbours_(and_how_many_O_each_metal_has)": "In at 1.82 Å (5 O), In at 2.08 Å (5 O), In at 2.25 Å (5 O); nearest O at 2.29 and 2.46 Å", "C_Q_MHz": {"r²SCAN": 0.045, "LAK": 0.047, "HSE06": 0.047}, "η": {"r²SCAN": 0.69, "LAK": 0.7, "HSE06": 0.69}}, {"nucleus": "¹⁷O of atom 86", "is": "the most changed O within 4 Å", "neighbours_(and_how_many_O_each_metal_has)": "Zn at 1.88 Å (4 O), In at 2.03 Å (5 O), In at 2.16 Å (5 O)", "from_the_defect_Å": 3.18, "in_the_perfect_film": "Zn at 1.89 Å (4 O), In at 2.03 Å (4 O), In at 2.21 Å (6 O), In at 2.48 Å (6 O)", "moved_from_there_Å": 0.7, "in_the_perfect_film_in_r²SCAN": {"C_Q_MHz": 2.83, "η": 0.86}, "C_Q_MHz": {"r²SCAN": 4.74, "LAK": 4.41, "HSE06": 4.97}, "η": {"r²SCAN": 0.39, "LAK": 0.42, "HSE06": 0.33}}, {"nucleus": "¹¹⁵In of atom 28", "is": "the nearest metal to an H on metal", "neighbours": "O at 2.09, 2.15, 2.18, 2.23 and 2.55 Å; H at 1.82 Å; nearest metal Zn at 2.80 Å", "from_the_defect_Å": 1.82, "in_the_perfect_film": "O at 2.10, 2.13, 2.20, 2.21, 2.24 and 2.32 Å; nearest metal Zn at 2.79 Å", "moved_from_there_Å": 0.14, "in_the_perfect_film_in_r²SCAN": {"C_Q_MHz": -175, "η": 0.53}, "C_Q_MHz": {"r²SCAN": -225, "LAK": -225, "HSE06": -232}, "η": {"r²SCAN": 0.6, "LAK": 0.59, "HSE06": 0.63}}, {"nucleus": "¹¹⁵In of atom 34", "is": "a metal with a share of the trapped electrons", "neighbours": "O at 2.16, 2.18, 2.23, 2.24 and 2.25 Å; nearest metal Zn at 2.92 Å", "from_the_defect_Å": 1.94, "in_the_perfect_film": "O at 2.08, 2.11, 2.18, 2.21, 2.23 and 2.27 Å; nearest metal Zn at 2.91 Å", "moved_from_there_Å": 0.13, "s_electrons_gained_in_r²SCAN": 0.06, "in_the_perfect_film_in_r²SCAN": {"C_Q_MHz": -213, "η": 0.31}, "C_Q_MHz": {"r²SCAN": 59, "LAK": 60, "HSE06": 60}, "η": {"r²SCAN": 0.81, "LAK": 0.98, "HSE06": 0.98}}], "other_atoms_within_4_Å": {"columns": "the atom (and its neighbours), its distance from the defect in Å, C_Q in MHz in the perfect film in r²SCAN, the same here in r²SCAN, LAK and HSE06, and η here in r²SCAN", "rows": ["Zn 57 (3 O, was 4 O) 1.60 -16.1 17.5 16.7 -16.9 0.89", "In 24 (5 O, was 6 O) 1.86 281 -162 -158 -168 0.46", "In 25 (5 O and 1 H, was 5 O) 2.08 -77 -147 -146 -158 0.69", "O 109 (In3Zn) 2.14 -3.17 3.46 3.25 3.47 0.47", "In 5 (5 O and 1 H, was 6 O) 2.25 253 -171 -170 -178 0.07", "Zn 40 (4 O) 2.41 16.9 -18.9 -19.3 -19.9 0.39", "O 113 (In4) 2.46 -3.13 2.42 2.27 2.56 0.53", "O 78 (In2Zn2) 2.49 2.60 3.60 3.39 3.68 0.35", "O 117 (In4, was In3) 2.56 4.61 2.30 2.20 2.41 0.37", "O 135 (In2Zn2) 2.61 1.62 -2.95 -2.75 2.93 0.97", "O 126 (In2Zn2) 2.62 1.70 2.04 1.92 2.10 0.84", "O 114 (In2Zn2) 2.65 3.05 2.04 1.89 2.22 0.50", "O 145 (InZn2, was In2Zn2) 2.84 5.25 5.30 5.05 5.50 0.12", "O 121 (In3Zn) 3.00 -1.61 -1.22 -1.16 -1.29 0.52", "In 10 (6 O) 3.03 228 227 223 240 0.21", "O 111 (In2Zn) 3.12 -5.16 -6.04 -5.64 -6.46 0.87", "O 134 (In3) 3.16 5.79 5.31 4.89 5.57 0.18", "O 128 (InZn3) 3.20 -3.48 2.77 2.62 2.80 0.85", "O 100 (In4) 3.22 1.52 0.95 0.88 1.01 0.66", "O 112 (In3Zn) 3.27 3.38 2.80 2.61 3.08 0.40", "O 159 (In3Zn) 3.31 2.55 2.18 2.10 -2.46 0.98", "In 3 (5 O, was 4 O) 3.41 289 -179 -178 -190 0.71", "Zn 39 (6 O, was 5 O) 3.63 -30.3 23.7 24.4 24.0 0.61", "O 157 (In3Zn) 3.76 -2.83 -1.78 -1.61 -1.88 0.42", "O 75 (In2Zn2) 3.79 4.79 4.71 4.39 4.93 0.41", "In 15 (5 O) 3.80 -194 -193 -190 -203 0.47", "O 122 (In2Zn2) 3.87 3.75 3.92 3.70 4.12 0.25", "Zn 45 (4 O) 3.99 17.2 15.9 16.3 16.3 0.91"]}, "run_times": ["r²SCAN ground state, with core levels and field gradients, in VASP, 2 runs (162 atoms): 746 to 853 s each on 16 vCPUs (AMD EPYC, Intel Xeon).", "LAK ground state, with core levels and field gradients, in VASP (162 atoms): 454 s on 16 vCPUs (AMD EPYC).", "HSE06 ground state, with core levels and field gradients, in VASP (162 atoms): 3,039 s on 16 vCPUs (AMD EPYC)."]}